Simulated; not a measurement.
{"formula": "CdS", "space_group": "Pmmn", "property": "orbital make-up of the electronic states", "method": {"name": "r²SCAN+rVV10, with Löwdin's projections of the states", "program": "our DFT code", "known_error": "In our tests on 61 crystals, our DFT code and VASP agreed within 0.05 eV on a centre and 1 point on a share nine times in ten, but another choice of orbitals often changes a share by 10 to 60% of itself, and typically moves a centre by 0.1 eV, or by 0.3 for an early metal's d and 0.7 for a metal's p."}, "notes": ["Our DFT code projects the states on free atoms' orbitals, made orthogonal by Löwdin's method, and our own script averages over energy, so counts and shares are approximate.", "A shell's centre is the mean energy of the middle 80% of its filled states, over all its element's atoms, and its marks are the means around their 10% and 90% points. Its count includes its share of the bonds, so a formally empty shell has one too.", "In our tests against measurement (in arXiv:1505.05245 and arXiv:2007.11150), r²SCAN put the d states of Zn and Cd 1.6 to 3.2 eV too high.", "Energies are from the valence-band top, and states are counted down to −17 eV. A shell may have gaps between its marks, so its centre is a mean and needn't be a level. Weight in a distant band can pull a mark far out, and the centre too.", "The shares of the highest filled and the lowest empty state are means over any states that are degenerate with them. Those within 0.3 eV can differ, since a flatter band nearby can outweigh that state.", "The remaining notes are on the crystal's structure and ground state.", "The gap in r²SCAN+rVV10 is typically 20 to 30% too narrow, by our tests."], "caution": "Some of these results are doubtful; see the notes after them.", "values": {"filled_shells": {"Cd 4d": {"electrons_per_atom": 10.0, "centre_eV": -7.59, "lower_mark_eV": -7.9, "upper_mark_eV": -7.0}, "S 3p": {"electrons_per_atom": 5.2, "centre_eV": -1.92, "lower_mark_eV": -4.8, "upper_mark_eV": -0.6}}, "shares_within_0.3_eV_of_the_valence_band_top_percent": {"S 3p": 91, "Cd 4d": 7, "the rest": 2}, "shares_within_0.3_eV_of_the_conduction_band_bottom_percent": {"S 3p": 10, "the rest": 89}, "shares_of_the_highest_filled_state_percent": {"S 3p": 92, "Cd 4d": 7, "the rest": 1}, "shares_of_the_lowest_empty_state_percent": {"S 3p": 4, "the rest": 96}}, "structure": {"origin_choice": 2, "cell": {"a": 4.163, "b": 12.899, "c": 6.083}, "sites": [["Cd", "2a", 0.25, 0.25, 0.0881], ["Cd", "4e", 0.25, 0.6044, 0.4188], ["S", "2b", 0.25, 0.75, 0.1473], ["S", "4e", 0.25, 0.0945, 0.3406]], "relaxed_in": "r²SCAN+rVV10", "starting_structure": "a calculated one from the Alexandria database"}, "ground_state": {"method": "r²SCAN+rVV10", "program": "our DFT code", "energy_above_hull_meV_per_atom": 101, "magnetic_order": "none"}, "notes_on_the_results": {"notes": ["The rest of the states lies in shells that aren't named, such as most elements' outer s, or in no orbital, as between the atoms. At the conduction-band bottom it is so large that the named shells are a poor description. Most metals' empty p shells aren't projected on, so their neighbours' counts and shares take in part of that weight.", "The remaining notes are on the crystal's structure and ground state.", "The crystal lies 101 meV per atom above another structure of this formula, a measured one (COD 1011054) in space group P6_3mc."]}, "run_times": {"this_property": ["Our DFT code, r²SCAN+rVV10 single point with density of states (12 atoms, 72 k-points, 585-point k-mesh for the density of states): 25 s on 16 vCPUs (AMD EPYC)."]}}